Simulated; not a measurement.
{"title": "Cl* + H* → HCl(g), at neighbouring atoms of two dimers in one row (Si–Cl and Si–H) on Si(001)-2×1, strained by +1.5% in its plane", "sort": "recombinative desorption", "process": "epitaxy on Si from the vapour, or its doping, pretreatment or contamination", "equation": "Cl* + H* → HCl(g)", "surface": "Si(001)-2×1, strained by +1.5% in its plane: rows of dimers, eight to a cell. It is clean but for the reacting site. The site is neighbouring atoms of two dimers in one row (Si and Si), of which the first bears Cl and the second H. In the equation, * marks a group on the surface.", "series": [{"series": "recombinative desorption, as the strain changes (reaction: Cl* + H* → HCl(g); crystal: Si; face: (001)-2×1; cover of the other sites: none; at neighbouring atoms of two dimers in one row (Si–Cl and Si–H))", "what_changes": "the strain", "here": "strained by +1.5% in its plane"}, {"series": "recombinative desorption, as the reaction changes (crystal: Si; face: (001)-2×1; cover of the other sites: none; site: neighbouring atoms of two dimers in one row; strain: strained by +1.5% in its plane)", "what_changes": "the reaction", "here": "Cl* + H* → HCl(g), at neighbouring atoms of two dimers in one row (Si–Cl and Si–H)"}, {"series": "recombinative desorption, as the site changes (reaction: Cl* + H* → HCl(g); crystal: Si; face: (001)-2×1; cover of the other sites: none; strain: strained by +1.5% in its plane)", "what_changes": "the site", "here": "at neighbouring atoms of two dimers in one row (Si–Cl and Si–H)"}, {"series": "recombinative desorption, as the crystal changes (reaction: Cl* + H* → HCl(g); face: (001)-2×1; cover of the other sites: none; site: neighbouring atoms of two dimers in one row; strain: strained by +1.5% in its plane)", "what_changes": "the crystal", "here": "Si, at neighbouring atoms of two dimers in one row (Si–Cl and Si–H)"}, {"series": "recombinative desorption, as the cover of the other sites changes (reaction: Cl* + H* → HCl(g); crystal: Si; face: (001)-2×1; strain: strained by +1.5% in its plane; at neighbouring atoms of two dimers in one row (Si–Cl and Si–H))", "what_changes": "the cover of the other sites", "here": "none"}], "method": {"slab": "The slab has 7 atomic layers, and was built, before its strain, at the bulk's r²SCAN+rVV10 lattice constants. Its lowest two layers are held, as is the underside's ending of H. The top's reconstruction and cover were chosen, and weren't tested against others. For this record DFT relaxed all but the 64 held atoms of the slab's 146 (Si₁₁₂H₃₃Cl), in a periodic cell of 15.61 by 15.61 Å at 90° (2.44 nm²) that is 25 Å high.", "dft": "Plane-wave PAW DFT in our DFT code, with a cutoff of 510 eV (around which the plane waves fade out), the single k-point (0.25, 0.25), Gaussian smearing of 0.02 eV and a dipole correction. Each gas is one molecule in a box, at the same cutoff. Structures were converged on r²SCAN+rVV10's own forces, to 0.03 eV/Å unless a doubt says otherwise, by our optimiser, in which a learned potential only chooses the next point. Each energy is then a single point with a search for lower electronic states, magnetic ones included. The values in HSE06-D3(BJ), rev-vdW-DF2 and RPBE are such single points on r²SCAN+rVV10's structures, and not those methods' own minima or saddles. RPBE has no dispersion term, so can put a state that dispersion binds, as it does a large adsorbed molecule, far too high.", "search": "Paths were searched with the potential PET-MAD (PET-MAD-S 1.6, learned from r²SCAN without spin), with D3(BJ) added. From 1 choice of reacting atoms it relaxed 80 poses with the bonds half made, tried to climb from 1 of them to saddles, and drove the bonds from 10 other starts, and found 10 paths, repeats included. One of the lowest paths was then tried in DFT. A lower path, or another reaction altogether, may exist.", "zero_point_terms": "They are harmonic, from the vibrations of 9 atoms at and around the reacting bonds, with all the others held. Each is for r²SCAN+rVV10's own states, and needn't suit a method whose value is between others."}, "known_errors": ["This sort of step missed our check against measurements. Against 6 measured barriers to the desorption of H₂ from Si, Ge and diamond, and of HCl and HBr from Ge, with zero-point terms added and the lowest of our mechanisms for each, r²SCAN+rVV10 was off by 0.33 eV on average (15% of their mean size), and too high in 4. On the same structures the error was 0.34 eV (15%) in HSE06-D3(BJ), 0.43 eV (19%) in rev-vdW-DF2, 0.49 eV (21%) in RPBE. Of 8 differences over 0.3 eV between those cases, r²SCAN+rVV10 had the right sign in 8, and was off by 0.63 eV (39%) on average. Most of the references rest on desorption peaks with an assumed prefactor, and are uncertain by about 15%. The largest misses, on diamond, are each for one mechanism. ", "In 94 random steps of this kind, a second search with two to four times the tries found a path more than 0.1 eV lower, or one with no barrier, in 6, where barriers averaged 1.0 eV. Six slower ones hadn't ended, and neither search can find a mechanism that wasn't among its routes.", "On our structures, mostly of non-metals, VASP's single points repeated 133 of r²SCAN+rVV10's barriers to 0.008 eV on average (1% of their mean size), and 159 reaction energies to 0.012 eV (1%). A finer k-mesh moved such values by under 0.01 eV on average (under 1%), and by 0.17 eV at most.", "Energies are electronic ones, extrapolated to no smearing, with no zero-point, thermal or entropy terms and no spin–orbit coupling. They hold for this slab and coverage, and the slab's size wasn't varied for this case."], "reacting_bonds": {"site_and_mechanism": "the two groups join and leave", "bonds_to_form": ["Cl146–H145"], "bonds_to_break": ["Si15–H145"], "bonds_free_to_break_or_stay": ["Si11–Cl146"]}, "outcome": "No saddle was found. The atoms were dragged into the product's bonding, and fell out of it when they were let go. So as far as it was followed, the step needs only the rise to the products apart. The rest of the way to the gas wasn't calculated.", "values": [{"quantity": "rise with no saddle", "definition": "The energy of the products apart less that of the surface before the step. r²SCAN+rVV10 found no saddle on the way. The other methods didn't test for one.", "eV": {"r²SCAN+rVV10": 2.87, "HSE06-D3(BJ)": 2.73, "rev-vdW-DF2": 2.42, "RPBE": 2.12}, "agreement": "The slab's 3 methods with dispersion span 0.45 eV, or 16% of r²SCAN+rVV10's value.", "zero_point_term_to_add_eV": {"r²SCAN+rVV10": -0.08}}, {"quantity": "reaction energy", "definition": "The energy of the products apart less that of the surface before the step. It's negative where the step releases energy. The surface after is the lowest of 3 relaxed forms.", "eV": {"r²SCAN+rVV10": 2.87, "HSE06-D3(BJ)": 2.73, "rev-vdW-DF2": 2.42, "RPBE": 2.12}, "agreement": "The slab's 3 methods with dispersion agree on the sign, and span 0.45 eV, or 16% of r²SCAN+rVV10's value. RPBE, without dispersion, has the same sign as r²SCAN+rVV10.", "zero_point_term_to_add_eV": {"r²SCAN+rVV10": -0.08}}], "notes": ["HSE06-D3(BJ)'s values are less sure, since the program warned of the surface before the step (dispersion reference change)."], "states": {"about": "All of these are r²SCAN+rVV10's, unless a key names another method. An atom's number is its place in the cell, and a bonded neighbour is any atom within about 1.3 times the sum of the covalent radii, which at a saddle can be a mere contact. Energies count from the surface before the step, with any arriving gas far away. Stiff vibrations are the harmonic ones above 1300 cm⁻¹, of the atoms around the reacting bonds alone. Bader's charges are left out where their basins were doubtful, and on a slab with covalent bonds between like atoms, where their signs can mislead. Löwdin's are on another scale, and are too positive by the electrons that their orbitals miss, as their mean shows. Atoms' moments are Hirshfeld's. A slab's gap and edges are those of the whole thin slab at its k-points, surface states and underside included, so they aren't the material's own. Those points omit Γ, so they can overstate even the slab's gap, and serve only to compare states. Where a molecule has no bound empty level, its LUMO is a state of its box. The dipole is the whole cell's, and is positive where its positive end is on top.", "in_order": [{"state": "the surface before the step", "is": "a minimum", "energy_eV": 0.0, "lengths_Å": {"Cl146–H145": 3.93, "Si15–H145": 1.49, "Si11–Cl146": 2.08}, "stiff_vibrations_per_cm": [2169], "bonded_neighbours_Å": {"Si11": "Cl146 2.08, Si23 2.37, Si27 2.37, Si12 2.40", "Si15": "H145 1.49, Si27 2.37, Si31 2.37, Si16 2.41", "H145": "Si15 1.49", "Cl146": "Si11 2.08"}, "loewdin_charges_e": {"Si11": 0.39, "Si15": 0.17, "H145": -0.03, "Cl146": -0.24, "mean of all atoms": 0.04}, "moments_muB": {"cell": 0.0, "Si16": 0.56, "Si12": -0.55}, "gap_eV": {"r²SCAN+rVV10": 0.45, "HSE06-D3(BJ)": 0.8}, "band_edges_from_the_vacuum_eV": {"r²SCAN+rVV10": {"highest_filled": -5.27, "lowest_empty": -4.82}, "HSE06-D3(BJ)": {"highest_filled": -5.42, "lowest_empty": -4.63}}, "dipole_e_Å": -0.36}, {"state": "the path's start", "is": "a minimum", "energy_eV": 0.0, "lengths_Å": {"Cl146–H145": 3.93, "Si15–H145": 1.49, "Si11–Cl146": 2.08}}, {"state": "the path's end", "is": "no minimum, but the point to which the atoms were dragged", "energy_eV": 2.31, "lengths_Å": {"Cl146–H145": 1.66, "Si15–H145": 2.13, "Si11–Cl146": 2.2}}, {"state": "the surface after the step", "is": "a minimum", "bonded_neighbours_Å": {"Si11": "Si12 2.33, Si27 2.35, Si23 2.35", "Si15": "Si16 2.33, Si31 2.39, Si27 2.39"}, "loewdin_charges_e": {"Si11": 0.23, "Si15": -0.12, "mean of all atoms": 0.04}, "gap_eV": {"r²SCAN+rVV10": 0.43, "HSE06-D3(BJ)": 0.8}, "band_edges_from_the_vacuum_eV": {"r²SCAN+rVV10": {"highest_filled": -5.28, "lowest_empty": -4.85}, "HSE06-D3(BJ)": {"highest_filled": -5.44, "lowest_empty": -4.64}}, "dipole_e_Å": -0.34}, {"state": "the leaving gas", "is": "a molecule of HCl", "lengths_Å": {"Cl146–H145": 1.28}, "stiff_vibrations_per_cm": [2971], "bonded_neighbours_Å": {"H145": "Cl146 1.28", "Cl146": "H145 1.28"}, "loewdin_charges_e": {"H145": 0.28, "Cl146": -0.19, "mean of all atoms": 0.05}, "homo_lumo_gap_eV": {"r²SCAN+rVV10": 7.77, "HSE06-D3(BJ)": 8.29}}]}, "structures": {"about": "Positions in Å of the reacting groups and the atoms that hold them, with the vacuum along +z. The slab is periodic in its plane, so two bonded atoms may be printed a cell apart. The minima and saddles are r²SCAN+rVV10's.", "the path's start": "Si11 8.57 7.82 14.85; Si12 10.97 7.79 14.79; Si15 8.51 11.71 14.89; Si16 10.92 11.69 14.83; Si23 7.90 5.88 13.67; Si27 7.91 9.77 13.68; Si31 7.93 13.70 13.72; H145 8.02 11.69 16.29; Cl146 7.83 7.80 16.79", "the surface after the step": "Si11 8.80 7.80 14.44; Si12 11.03 7.80 15.13; Si15 8.48 11.70 15.13; Si16 10.71 11.70 14.44; Si23 7.92 5.75 13.72; Si27 7.92 9.86 13.72; Si31 7.92 13.55 13.71"}, "run_times": ["relaxations with the learned potential PET-MAD and D3(BJ) (146 atoms): 67 s on 8 vCPUs (Intel Xeon).", "r²SCAN+rVV10 relaxation in our DFT code, with the learned potential PET-MAD choosing the steps, 9 runs (144 to 146 atoms): 155 to 939 s each on 16 vCPUs (AMD EPYC, Intel Xeon).", "r²SCAN+rVV10 single point in our DFT code, with a search for lower electronic states, 11 runs (144 to 146 atoms): 192 to 825 s each on 16 vCPUs (AMD EPYC, Intel Xeon).", "search for the step's paths with the learned potential PET-MAD and D3(BJ) (146 atoms): 1,046 s on 16 vCPUs (Intel Xeon).", "r²SCAN+rVV10 search for saddles and their ends in our DFT code, with the learned potential PET-MAD choosing the steps (146 atoms): 5,182 s on 16 vCPUs (AMD EPYC).", "r²SCAN+rVV10 relaxation of a molecule in our DFT code, with the learned potential PET-MAD choosing the steps (2 atoms): 8 s on 8 vCPUs (AMD EPYC).", "r²SCAN+rVV10 single point of a molecule in our DFT code, with a search for lower electronic states (2 atoms): 12 s on 8 vCPUs (AMD EPYC).", "rev-vdW-DF2 single point of a molecule in our DFT code, with a search for lower electronic states (2 atoms): 26 s on 8 vCPUs (AMD EPYC).", "RPBE single point of a molecule in our DFT code, with a search for lower electronic states (2 atoms): 12 s on 8 vCPUs (AMD EPYC).", "HSE06-D3(BJ) single point of a molecule in our DFT code, with a search for lower electronic states (2 atoms): 20 s on 8 vCPUs (AMD EPYC).", "rev-vdW-DF2 single point in our DFT code, with a search for lower electronic states, 2 runs (144 to 146 atoms): 98 to 261 s each on 16 vCPUs (AMD EPYC).", "RPBE single point in our DFT code, with a search for lower electronic states, 2 runs (144 to 146 atoms): 86 to 174 s each on 16 vCPUs (AMD EPYC).", "HSE06-D3(BJ) single point in our DFT code, with a search for lower electronic states, 2 runs (144 to 146 atoms): 19 to 20 s each on one H200.", "r²SCAN+rVV10 force constants by finite differences in our DFT code, 2 runs (144 to 146 atoms): 537 to 2,998 s each on 16 vCPUs (AMD EPYC).", "r²SCAN+rVV10 force constants by finite differences in our DFT code (2 atoms): 49 s on 8 vCPUs (AMD EPYC)."]}